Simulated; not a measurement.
{"formula": "Na2MnGe2Se6", "space_group": "I4/mcm", "property": "formation and cohesive energy", "units": {"formation energy": "eV per atom", "cohesive energy": "eV per atom"}, "notes": ["The measured volume is a single paper's, mostly at room temperature, and other papers' can differ from it by 1 or 2%.", "These energies are for 0 K, without zero-point motion, and without spin–orbit coupling unless their method names it.", "The starting structure is a measured one from the Crystallography Open Database, with 22 atoms in the primitive cell.", "The ground states with a U are in PBE+U (U = 3.9 eV on Mn).", "Each ground state has the lowest of a few collinear magnetic orders, which needn't be the real crystal's.", "A method without structure_from relaxed the crystal itself. Its time sums all of its runs on this crystal, with any search of magnetic orders. A method with structure_from starts from that ground state, whose runs its time leaves out, and so does one with relaxed_again_from, which then relaxes the crystal by its own method. Runs on elements and free atoms, which many crystals share, are mostly left out too. Machines differ, so like runs' times can differ severalfold. K-points are counted before symmetry."], "caution": "Some of these results are doubtful; see the notes after them.", "calculated": {"the local density approximation": [{"method": "LDA", "program": "our DFT code", "notes": ["Its PAW files were made for PBE, and in tests two programs' LDA formation energies typically differed by 0.01 eV per atom, and by 0.02 in oxides."], "values": {"formation energy": -0.474}, "volume_above_measured_percent": -9.3, "magnetic_order": "antiferromagnetic", "vCPU_hours": 2.5, "longest_run": "Our DFT code, LDA relaxation (44 atoms, 16 k-points, spin-polarised, 5 steps): 2.2 min on 16 vCPUs (Intel Xeon)"}], "GGAs": [{"method": "AM05", "program": "VASP 6.6.1", "values": {"formation energy": -0.542}, "volume_above_measured_percent": 1.5, "magnetic_order": "antiferromagnetic", "notes_on_the_results": {"notes": ["Its formation energy is from bcc Na (space group Im-3m), fcc Mn (space group Fm-3m, not its usual form), Ge (space group Fd-3m) and trigonal Se (space group P3_121)."]}}, {"method": "BLYP", "program": "our DFT code", "values": {"formation energy": -0.608}, "volume_above_measured_percent": 15.9, "magnetic_order": "antiferromagnetic", "vCPU_hours": 2.5, "longest_run": "Our DFT code, BLYP single point with band energies (44 atoms, 32 k-points, bands at 31 k-points, spin-polarised): 2.0 min on 16 vCPUs (AMD EPYC)"}, {"method": "PBE", "program": "VASP 6.6.1", "values": {"formation energy": -0.575}, "volume_above_measured_percent": 5.6, "magnetic_order": "antiferromagnetic"}, {"method": "PBE", "program": "our DFT code", "values": {"formation energy": -0.578}, "volume_above_measured_percent": 5.5, "magnetic_order": "antiferromagnetic", "vCPU_hours": 2.1, "longest_run": "Our DFT code, PBE single point (22 atoms, 72 k-points, spin-polarised): 85 s on 4 vCPUs (Intel Xeon)"}, {"method": "PBEsol", "program": "our DFT code", "values": {"formation energy": -0.527}, "volume_above_measured_percent": -3.3, "magnetic_order": "antiferromagnetic", "vCPU_hours": 2.0, "longest_run": "Our DFT code, PBEsol single point with band energies (44 atoms, 32 k-points, bands at 31 k-points, spin-polarised): 1.9 min on 16 vCPUs (AMD EPYC)"}, {"method": "PBEsol", "program": "VASP 6.6.1", "values": {"formation energy": -0.524}, "volume_above_measured_percent": -3.2, "magnetic_order": "antiferromagnetic"}, {"method": "revPBE", "program": "our DFT code", "values": {"formation energy": -0.58}, "volume_above_measured_percent": 13.0, "magnetic_order": "antiferromagnetic", "vCPU_hours": 2.7, "longest_run": "Our DFT code, revPBE single point with band energies (44 atoms, 32 k-points, bands at 47 k-points, spin-polarised): 2.9 min on 16 vCPUs (Intel Xeon)"}, {"method": "RPBE", "program": "our DFT code", "values": {"formation energy": -0.581}, "volume_above_measured_percent": 14.9, "magnetic_order": "antiferromagnetic", "vCPU_hours": 2.2, "longest_run": "Our DFT code, RPBE single point with band energies (44 atoms, 32 k-points, bands at 47 k-points, spin-polarised): 1.8 min on 16 vCPUs (Intel Xeon)"}], "GGAs with dispersion forces": [{"method": "BEEF-vdW", "program": "VASP 6.6.1", "values": {"formation energy": -0.613}, "volume_above_measured_percent": 7.3, "magnetic_order": "antiferromagnetic"}, {"method": "optB86b-vdW", "program": "VASP 6.6.1", "values": {"formation energy": -0.558}, "volume_above_measured_percent": -1.6, "magnetic_order": "antiferromagnetic"}, {"method": "optB88-vdW", "program": "VASP 6.6.1", "values": {"formation energy": -0.58}, "volume_above_measured_percent": 0.6, "magnetic_order": "antiferromagnetic"}, {"method": "PBE+D3", "program": "our DFT code", "caution": "Some of these results are doubtful; see the notes after them.", "values": {"formation energy": -0.578}, "volume_above_measured_percent": -5.0, "magnetic_order": "antiferromagnetic", "vCPU_hours": 2.0, "longest_run": "Our DFT code, PBE+D3 single point with band energies (44 atoms, 36 k-points, bands at 22 k-points, spin-polarised): 81 s on 16 vCPUs (AMD EPYC)"}, {"method": "rev-vdW-DF2", "program": "VASP 6.6.1", "values": {"formation energy": -0.547}, "volume_above_measured_percent": -0.8, "magnetic_order": "antiferromagnetic"}, {"method": "revPBE+D3", "program": "our DFT code", "caution": "Some of these results are doubtful; see the notes after them.", "values": {"formation energy": -0.606}, "volume_above_measured_percent": -7.9, "magnetic_order": "antiferromagnetic", "vCPU_hours": 2.0, "longest_run": "Our DFT code, revPBE+D3 single point with band energies (44 atoms, 36 k-points, bands at 31 k-points, spin-polarised): 98 s on 16 vCPUs (Intel Xeon)"}, {"method": "rVV10", "program": "VASP 6.6.1", "values": {"formation energy": -0.529}, "volume_above_measured_percent": 1.9, "magnetic_order": "antiferromagnetic"}, {"method": "vdW-DF-cx", "program": "VASP 6.6.1", "values": {"formation energy": -0.548}, "volume_above_measured_percent": -2.8, "magnetic_order": "antiferromagnetic", "notes_on_the_results": {"notes": ["Its formation energy is from bcc Na (space group Im-3m), antiferromagnetic fcc Mn (space group Fm-3m, not its usual form), Ge (space group Fd-3m) and trigonal Se (space group P3_121)."]}}, {"method": "vdW-DF2", "program": "VASP 6.6.1", "values": {"formation energy": -0.591}, "volume_above_measured_percent": 12.0, "magnetic_order": "antiferromagnetic"}, {"method": "vdW-DF3-opt2", "program": "VASP 6.6.1", "values": {"formation energy": -0.537}, "volume_above_measured_percent": -2.2, "magnetic_order": "antiferromagnetic", "notes_on_the_results": {"notes": ["Its formation energy is from bcc Na (space group Im-3m), antiferromagnetic fcc Mn (space group Fm-3m, not its usual form), Ge (space group Fd-3m) and trigonal Se (space group P3_121)."]}}], "meta-GGAs": [{"method": "LAK", "program": "VASP 6.6.1", "values": {"formation energy": -0.749}, "volume_above_measured_percent": 7.3, "magnetic_order": "antiferromagnetic"}, {"method": "MS2", "program": "VASP 6.6.1", "values": {"formation energy": -0.66}, "volume_above_measured_percent": 0.5, "magnetic_order": "antiferromagnetic", "notes_on_the_results": {"notes": ["Its formation energy is from bcc Na (space group Im-3m), antiferromagnetic distorted δ-Mn (space group I4/mmm, not its usual form), Ge (space group Fd-3m) and trigonal Se (space group P3_121)."]}}, {"method": "revTPSS", "program": "VASP 6.6.1", "notes": ["In our tests this functional took one or more elements, which it isn't run on, to energies that seem too low by over 0.1 eV per atom. A compound could do the same."], "values": {"formation energy": -0.63}, "volume_above_measured_percent": 0.1, "magnetic_order": "antiferromagnetic"}, {"method": "r²SCAN", "program": "our DFT code", "values": {"formation energy": -0.758, "cohesive energy": 3.33}, "volume_above_measured_percent": 2.8, "magnetic_order": "antiferromagnetic", "vCPU_hours": 2.6, "longest_run": "Our DFT code, r²SCAN single point with band energies (44 atoms, 32 k-points, bands at 7 k-points, spin-polarised): 2.8 min on 16 vCPUs (Intel Xeon)", "notes_on_the_results": {"notes": ["Its formation energy is from bcc Na (space group Im-3m), antiferromagnetic δ-Mn (space group Im-3m, lower in r²SCAN than its usual form), Ge (space group Fd-3m) and trigonal Se (space group P3_121)."]}}, {"method": "r²SCAN", "program": "VASP 6.6.1", "values": {"formation energy": -0.759, "cohesive energy": 3.33}, "volume_above_measured_percent": 2.4, "magnetic_order": "antiferromagnetic", "notes_on_the_results": {"notes": ["Its formation energy is from bcc Na (space group Im-3m), antiferromagnetic δ-Mn (space group Im-3m, lower in r²SCAN than its usual form), Ge (space group Fd-3m) and trigonal Se (space group P3_121)."]}}, {"method": "r²SCAN", "program": "ABINIT 10.8.3", "values": {"formation energy": -0.754}, "volume_above_measured_percent": 2.7, "magnetic_order": "antiferromagnetic", "notes_on_the_results": {"notes": ["Its formation energy is from bcc Na (space group Im-3m), antiferromagnetic δ-Mn (space group Im-3m, lower in r²SCAN than its usual form), Ge (space group Fd-3m) and trigonal Se (space group P3_121)."]}}, {"method": "r²SCAN+D3", "program": "our DFT code", "caution": "Some of these results are doubtful; see the notes after them.", "values": {"formation energy": -0.762}, "volume_above_measured_percent": -1.7, "magnetic_order": "antiferromagnetic", "vCPU_hours": 2.0, "longest_run": "Our DFT code, r²SCAN+D3 single point (44 atoms, 32 k-points, spin-polarised): 82 s on 16 vCPUs (Intel Xeon)"}, {"method": "r²SCAN+D4", "program": "our DFT code", "values": {"formation energy": -0.76}, "volume_above_measured_percent": -0.2, "magnetic_order": "antiferromagnetic", "vCPU_hours": 2.9, "longest_run": "Our DFT code, r²SCAN+D4 single point with band energies (44 atoms, 32 k-points, bands at 16 k-points, spin-polarised): 3.7 min on 16 vCPUs (AMD EPYC)"}, {"method": "r²SCAN+rVV10", "program": "our DFT code", "values": {"formation energy": -0.742, "cohesive energy": 3.47}, "volume_above_measured_percent": -1.2, "magnetic_order": "antiferromagnetic", "vCPU_hours": 1.8, "longest_run": "Our DFT code, r²SCAN+rVV10 single point with band energies (44 atoms, 32 k-points, bands at 16 k-points, spin-polarised): 98 s on 16 vCPUs (Intel Xeon)", "notes_on_the_results": {"notes": ["Its formation energy is from bcc Na (space group Im-3m), antiferromagnetic δ-Mn (space group Im-3m, lower in r²SCAN+rVV10 than its usual form), Ge (space group Fd-3m) and trigonal Se (space group P3_121)."]}}, {"method": "SCAN", "program": "VASP 6.6.1", "values": {"formation energy": -0.71}, "volume_above_measured_percent": 1.1, "magnetic_order": "antiferromagnetic"}], "functionals with a Hubbard U": [{"method": "PBE+U", "program": "our DFT code", "is_fitted_to_such_measurements": true, "notes": ["The reference energies of O₂, F₂, Cl₂ and each metal with a U, and most values of U, were fitted to measured formation enthalpies, which may have included this crystal's."], "values": {"formation energy": -0.66}, "volume_above_measured_percent": 7.4, "magnetic_order": "antiferromagnetic", "vCPU_hours": 1.8, "longest_run": "Our DFT code, PBE+U single point with band energies (44 atoms, 32 k-points, bands at 13 k-points, spin-polarised): 84 s on 16 vCPUs (Intel Xeon)"}], "hybrid functionals": [{"method": "B3LYP", "program": "our DFT code", "values": {"formation energy": -0.781}, "volume_above_measured_percent": 15.3, "magnetic_order": "antiferromagnetic", "vCPU_hours": 10, "longest_run": "Our DFT code, B3LYP single point (44 atoms, 2 k-points, spin-polarised): 5.5 min on 32 vCPUs (AMD EPYC)"}, {"method": "HSE06", "program": "our DFT code", "values": {"formation energy": -0.763}, "volume_above_measured_percent": 8.1, "magnetic_order": "antiferromagnetic", "vCPU_hours": 9.3, "longest_run": "Our DFT code, HSE06 single point (22 atoms, 4 k-points, spin-polarised): 5.7 min on 16 vCPUs (Intel Xeon)"}, {"method": "HSEsol", "program": "our DFT code", "values": {"formation energy": -0.756}, "volume_above_measured_percent": 2.2, "magnetic_order": "antiferromagnetic", "vCPU_hours": 36, "longest_run": "Our DFT code, HSEsol relaxation (44 atoms, 2 k-points, spin-polarised, 6 steps): 25 min on 32 vCPUs (AMD EPYC)"}, {"method": "PBE0", "program": "our DFT code", "values": {"formation energy": -0.773}, "volume_above_measured_percent": 7.6, "magnetic_order": "antiferromagnetic", "vCPU_hours": 9.8, "longest_run": "Our DFT code, PBE0 single point (44 atoms, 2 k-points, spin-polarised): 6.8 min on 32 vCPUs (Intel Xeon)"}, {"method": "r²SCAN0", "program": "our DFT code", "values": {"formation energy": -0.853}, "volume_above_measured_percent": 5.4, "magnetic_order": "antiferromagnetic, undecided", "vCPU_hours": 9.5, "longest_run": "Our DFT code, r²SCAN0 single point (44 atoms, 2 k-points, spin-polarised): 6.5 min on 32 vCPUs (AMD EPYC)"}, {"method": "r²SCANh", "program": "our DFT code", "values": {"formation energy": -0.802}, "volume_above_measured_percent": 5.4, "magnetic_order": "antiferromagnetic", "vCPU_hours": 8.4, "longest_run": "Our DFT code, r²SCANh single point (44 atoms, 2 k-points, spin-polarised): 4.0 min on 32 vCPUs (AMD EPYC)"}]}, "without_a_value": [{"methods": ["r²SCAN-L in VASP"], "why": "Our set-up doesn't run it."}, {"methods": ["OFR2 in VASP"], "why": "It gave no result. The electrons did not reach self-consistency."}], "notes_on_the_results": {"notes_on_several_methods": [{"methods": ["BLYP", "PBE", "PBEsol", "revPBE", "RPBE", "BEEF-vdW"], "note": "Its formation energy is from bcc Na (space group Im-3m), α-Mn (space group I-43m, taken as ferrimagnetic, unlike the real metal), Ge (space group Fd-3m) and trigonal Se (space group P3_121)."}, {"methods": ["optB86b-vdW", "optB88-vdW", "PBE+D3", "rev-vdW-DF2", "revPBE+D3", "rVV10", "vdW-DF2", "revTPSS"], "note": "Its formation energy is from bcc Na (space group Im-3m), antiferromagnetic γ-Mn (space group I4/mmm, not its usual form), Ge (space group Fd-3m) and trigonal Se (space group P3_121)."}, {"methods": ["PBE+D3", "revPBE+D3", "r²SCAN+D3", "HSE06+D3"], "note": "D3's coefficients change steeply with this crystal's size, which may have given it a false cell, energy, modulus or magnetic order."}, {"methods": ["LAK", "r²SCAN+D3", "r²SCAN+D4", "SCAN", "B3LYP", "HSE06", "HSEsol", "PBE0", "r²SCAN0", "r²SCANh"], "note": "Its formation energy is from bcc Na (space group Im-3m), antiferromagnetic δ-Mn (space group Im-3m, not its usual form), Ge (space group Fd-3m) and trigonal Se (space group P3_121)."}]}}